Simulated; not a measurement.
{"formula": "SrMoO4", "space_group": "I4_1/a", "property": "core-level binding energy in X-ray photoemission", "of": {"line": "Sr 3d5/2"}, "method": {"name": "HSE06 without the valence electrons' spin–orbit coupling, with a core electron taken out of one atom in a supercell of 96 atoms, and the valence electrons relaxed (ΔSCF)", "program": "dft", "known_error": "In our tests without moments, this calculation in HSE06 put 15 measured lines of elements past Ti too low by 0.4 to 2.8 eV, so only differences between one element's crystals should be set against measurements."}, "notes": ["The hole leaves the supercell charged. The DFT code adds 0.53 eV for its periodic images, with the electrons' permittivity of 3.5 that it gives in r²SCAN.", "Counted from the valence band's top, an energy tells as much of that top as of the atom's charge, and a spectrum that is counted from the Fermi level would lie higher.", "The energies are the calculation's own, with no measured line to set their scale. In the supercell, the DFT code's search for a lower state of the electrons was off. Satellites, vibrations and surfaces are left out.", "The remaining notes are on the crystal's structure and ground state.", "In a wide-gap oxide of Ti, V, Nb, Ta, Mo or W, the gap in r²SCAN is typically 0 to 15% below the measured edge of absorption, by our tests."], "caution": "The crystal's structure or ground state is in some doubt; see the notes after the results.", "structure": {"origin_choice": 2, "cell": {"a": 5.411, "c": 11.984}, "sites": [["Sr", "4a", 0, 0.25, 0.125], ["Mo", "4b", 0, 0.25, 0.625], ["O", "16f", 0.1379, 0.0137, 0.7065]], "relaxed_in": "r²SCAN", "starting_structure": "a measured one from the Crystallography Open Database"}, "values": {"binding_energy_from_the_valence_band_top_eV": 128.99, "counted_from": "the valence band's top"}, "ground_state": {"method": "r²SCAN", "program": "dft", "energy_above_hull_meV_per_atom": 0, "magnetic_order": "none"}, "notes_on_the_results": {"notes": ["The same calculation in plain r²SCAN gives 131.07 eV. Part of that difference is the core's own, and alike in all of the element's crystals.", "The remaining notes are on the crystal's structure and ground state.", "Learned potentials relaxed some other structures of this formula and put them higher, and DFT didn't calculate them, so one may still be lower."]}, "run_times": {"this_property": ["HSE06 single point (12 atoms, 72 k-points): 14 s on 16 vCPUs (AMD EPYC).", "r²SCAN DFPT permittivity and Born charges with their ground state (12 atoms, 75 k-points, 75-point k-mesh for the density and further k-points of its own for the field's response): 7 s on 16 vCPUs (AMD EPYC).", "pydefect, image-charge correction: 1 s on 4 vCPUs (AMD EPYC).", "HSE06 ΔSCF core-level binding energy from a ground state and a spin-polarised core-hole run (96 atoms, 9 k-points): 40 min on 32 vCPUs (AMD EPYC).", "r²SCAN single point (12 atoms, 72 k-points): 6 s on 4 vCPUs (AMD EPYC).", "r²SCAN ΔSCF core-level binding energy from a ground state and a spin-polarised core-hole run (96 atoms, 9 k-points): 1.9 min on 16 vCPUs (AMD EPYC).", "Together these used 22 vCPU-hours."]}}